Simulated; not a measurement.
{"layers_of": "Cp", "formula": "C5H5", "series": "Only the coverage changes.", "abbreviations": {"Cp": "cyclopentadienyl, C5H5"}, "face": "NiSi(010)", "about": "Part of a network of reactions for the thermal atomic layer deposition of NiSi on itself. The slab was cut from the crystal at rev-vdW-DF2's lattice (a = 5.156, b = 3.364, c = 5.600 Å), and is 6.7 Å thick, with its lowest 40% of atoms held and Ni and Si outermost. In rev-vdW-DF2 its surface energy is 16% above that of the lowest face that was tried, (111), at chemical potentials midway between those of the film's equilibria with its two neighbouring solids. In rev-vdW-DF2's tests of this slab with Cl, CO and an adatom, a finer k-mesh than the energies' moved an energy of adsorption by up to 0.01 eV (0.9%), a wider cell (where the site was the same) by 0.05 eV (3.9%), and more held layers by 0.03 eV (2.3%), where the percentages are of those energies' mean size. Large adsorbates in the wide cell also shift the top atoms sideways, by up to 0.5 Å, which those tests don't cover. ", "method": "Plane-wave PAW DFT in our DFT code. rev-vdW-DF2 made the structures and vibrations, from starts that learned potentials proposed, and r²SCAN+rVV10, optB88-vdW and RPBE are single points on those structures. optB88-vdW is close kin to rev-vdW-DF2, so their agreement shows little. RPBE has no dispersion, so it binds large fragments too weakly, to the slab and to each other. A star marks what is adsorbed. Energies are electronic, with no zero-point energy unless they say so. PET-MAD ran with D3 dispersion. The slab is Ni60Si60, with its lowest 48 atoms held, in a cell of 1.73 nm² by 25 Å, with a dipole correction. Its k-mesh is 2×2 shifted for structures and 3×3 shifted for energies, which are extrapolated from a Gaussian smearing of 0.2 eV. Each energy had a search for lower electronic states. rev-vdW-DF2's also tested for a magnet, and the other methods have spin only where it found one. Each layer is the lowest that was found with every copy whole and touching the slab, and with no atom of the slab over about 1.8 Å from its site. It has to repeat with the cell, so an order that doesn't fit is missed. Copies may not come within bonding distance, of about 1.25 single bonds, except by metal, Si or B atoms, or as bare P. Nothing here tests a layer against breaking up, or against a compound of the film. The cell holds only a few copies, and some counts can't pack evenly in it. So where the binding jumps, and by how much, depends on the cell as well as on the ligand. ", "known_errors": ["Against 9 binding energies of H, O and small molecules on Ru, Rh and Ir, derived from measurements, the mean absolute error was 0.33 eV (29% of the mean size) in rev-vdW-DF2, 0.49 (43%) in r²SCAN+rVV10, 0.33 (29%) in optB88-vdW and 0.29 (25%) in RPBE. In rev-vdW-DF2, all of them were too strong. RPBE's error is mostly that of NH₃ and two alkanes, which it binds too weakly or not at all. In rev-vdW-DF2, 7 differences between them of over 0.2 eV (0.61 on average) were 25% off, and 100% had the right sign. So rev-vdW-DF2 missed our pass mark (0.2 eV and 25%, with differences under 50% off and 85% right in sign). Trends between faces are barely tested. No measured case had a halogen, a precursor or a large ligand, or was on Mo or a compound.", "Against the 7 densest layers seen in vacuum on Ru and Rh, the mean absolute error was 0.10 of a layer (17% of the mean size) in rev-vdW-DF2, 0.14 (23%) in r²SCAN+rVV10, 0.10 (17%) in optB88-vdW and 0.08 (14%) in RPBE. Ours end where one more molecule binds by under 30 kT, partly at assumed temperatures, and Cl's and Br's were 56% and 31% too dense in rev-vdW-DF2, though slow sticking may limit the measured ones. Against 2 measured falls of binding with coverage on Ru, the mean absolute error was 0.18 eV (41% of the mean size) in rev-vdW-DF2, 0.15 (34%) in r²SCAN+rVV10, 0.18 (40%) in optB88-vdW and 0.07 (16%) in RPBE. So rev-vdW-DF2 met our pass mark (20% in the layers, and 0.2 eV and 50% in the falls). No measured case was of a large ligand, or on Mo or a compound.", "For 42 random fragments and faces, a search twice as long from another seed differed by 0.010 eV a copy on average over 216 counts (4% of their mean change with coverage), and 0.24 at worst, where no atom of the slab had moved by over 0.8 Å. Where one had, it was 0.037 eV a copy on average over 69 counts (11% of their mean change with coverage), and 0.23 at worst.", "In 54 random cases with no spin in the narrower cells, VASP's r²SCAN+rVV10 gave the changes in a copy's mean energy with coverage within 0.011 eV of this program's on average (2.4% of their mean size), and 0.05 eV at worst."], "search": "At each count the learned potential PET-MAD began 64 to 96 relaxations, of ordered and random arrangements and of changes to the lowest. Another learned potential also ranked the lowest, with short anneals. DFT relaxed up to 4 of each count, and a lower one may exist.", "reaction": "5 CH4(g) → (Cp)* + 7.5 H2(g)", "how_to_read": "A further copy's energy is the mean for those added since the row before. Structures have z from the clean slab's highest atom, and leave out H. Distances between copies leave out H.", "clean_face_in_rev-vdW-DF2": {"sides_Å": [[15.23, 0.0], [-4.75, 11.38]], "repeats_of_its_smallest_cell": 6, "work_function_eV": 5.02}, "layers": [{"copies": 1, "per_nm²": 0.6, "each_further_copy_eV": {"rev-vdW-DF2": 4.12, "r²SCAN+rVV10": 4.58, "optB88-vdW": 4.21, "signs": "agree"}, "in_rev-vdW-DF2": {"copies_by_their_bonds": {"C to 1 Ni (×2); C to 1 Si (×3)": 1}, "bonds_to_the_slab_Å": {"C–Ni": "2.14 to 2.24", "C–Si": "1.92 to 2.02"}, "mean_bader_charge_e": -1.72, "work_function_eV": 4.53, "largest_move_of_a_slab_atom_Å": 0.56, "structure_Å": "C 5.39 2.81 1.80; C 6.11 1.52 2.12; C 5.28 0.42 2.00; C 3.85 0.79 1.71; C 3.90 2.36 1.63"}}, {"copies": 2, "per_nm²": 1.2, "each_further_copy_eV": {"rev-vdW-DF2": 4.35, "r²SCAN+rVV10": 4.8, "optB88-vdW": 4.32, "signs": "agree"}, "mean_of_all_copies_eV": {"rev-vdW-DF2": 4.24, "r²SCAN+rVV10": 4.69, "optB88-vdW": 4.27}, "in_rev-vdW-DF2": {"copies_by_their_bonds": {"C to 1 Ni (×2); C to 1 Si (×3)": 2}, "bonds_to_the_slab_Å": {"C–Ni": "2.13 to 2.23", "C–Si": "1.91 to 2.02"}, "to_the_nearest_other_copy_Å": "5.42", "mean_bader_charge_e": -1.75, "work_function_eV": 4.19, "largest_move_of_a_slab_atom_Å": 0.45, "structure_Å": "C 4.72 10.52 1.78; C 5.47 9.25 2.10; C 4.65 8.13 2.03; C 3.21 8.49 1.78; C 3.24 10.04 1.63; C -2.89 10.52 1.78; C -2.14 9.24 2.10; C -2.96 8.12 2.03; C -4.40 8.48 1.77; C -4.37 10.04 1.63"}}, {"copies": 3, "per_nm²": 1.7, "each_further_copy_eV": {"rev-vdW-DF2": 4.42, "r²SCAN+rVV10": 4.94, "optB88-vdW": 4.48, "signs": "agree"}, "mean_of_all_copies_eV": {"rev-vdW-DF2": 4.3, "r²SCAN+rVV10": 4.77, "optB88-vdW": 4.34}, "in_rev-vdW-DF2": {"copies_by_their_bonds": {"C to 1 Ni (×2); C to 1 Si (×3)": 2, "C to 1 Ni (×3); C to 1 Si (×2)": 1}, "bonds_to_the_slab_Å": {"C–Ni": "2.05 to 2.25", "C–Si": "1.91 to 2.03"}, "to_the_nearest_other_copy_Å": "3.49 to 3.74", "mean_bader_charge_e": -1.65, "work_function_eV": 3.86, "largest_move_of_a_slab_atom_Å": 0.56, "structure_Å": "C 4.73 10.47 1.78; C 5.50 9.20 2.11; C 4.70 8.07 2.00; C 3.26 8.41 1.71; C 3.26 9.98 1.61; C -2.91 10.60 1.78; C -2.15 9.31 2.04; C -2.99 8.20 1.99; C -4.43 8.57 1.81; C -4.39 10.12 1.63; C 1.64 4.25 2.05; C 0.54 3.33 1.83; C -0.74 4.15 1.68; C -0.29 5.64 1.66; C 1.22 5.59 1.87"}}, {"copies": 4, "per_nm²": 2.3, "each_further_copy_eV": {"rev-vdW-DF2": 4.9, "r²SCAN+rVV10": 5.5, "optB88-vdW": 4.91, "signs": "agree"}, "mean_of_all_copies_eV": {"rev-vdW-DF2": 4.45, "r²SCAN+rVV10": 4.95, "optB88-vdW": 4.48}, "in_rev-vdW-DF2": {"copies_by_their_bonds": {"C to 1 Ni (×2); C to 1 Si (×3)": 2, "C to 1 Ni (×3); C to 1 Si (×2)": 1, "C to 1 Ni (×4); C to 1 Si": 1}, "bonds_to_the_slab_Å": {"C–Ni": "2.05 to 2.32", "C–Si": "1.91 to 2.03"}, "to_the_nearest_other_copy_Å": "3.47 to 3.74", "mean_bader_charge_e": -1.43, "work_function_eV": 3.63, "largest_move_of_a_slab_atom_Å": 0.52}}, {"copies": 5, "per_nm²": 2.9, "each_further_copy_eV": {"rev-vdW-DF2": 5.63, "r²SCAN+rVV10": 6.07, "optB88-vdW": 5.58, "signs": "agree"}, "mean_of_all_copies_eV": {"rev-vdW-DF2": 4.69, "r²SCAN+rVV10": 5.18, "optB88-vdW": 4.7}, "in_rev-vdW-DF2": {"copies_by_their_bonds": {"C to 1 Ni (×2); C to 1 Si (×3)": 2, "C to 1 Ni; C to 1 Si (×2)": 1, "C to 1 Ni (×3); C to 1 Si (×2)": 1, "C to 1 Ni (×2); C to 1 Si": 1}, "bonds_to_the_slab_Å": {"C–Ni": "2.07 to 2.33", "C–Si": "1.90 to 2.03"}, "to_the_nearest_other_copy_Å": "3.12 to 3.56", "mean_bader_charge_e": -1.4, "work_function_eV": 3.68, "largest_move_of_a_slab_atom_Å": 0.37, "structure_Å": "C 6.23 1.67 1.81; C 5.81 3.13 1.69; C 4.29 3.08 1.80; C 4.01 1.79 2.47; C 5.10 0.97 2.39; C 1.42 4.28 2.07; C 0.34 3.37 1.83; C -0.92 4.20 1.64; C -0.45 5.69 1.62; C 1.04 5.63 1.87; C 4.65 10.44 1.80; C 5.42 9.16 2.07; C 4.61 8.03 1.93; C 3.16 8.39 1.71; C 3.18 9.95 1.60; C -3.00 10.50 1.81; C -2.24 9.21 2.02; C -3.08 8.10 1.90; C -4.52 8.47 1.71; C -4.47 10.03 1.61; C 9.01 3.76 2.87; C 9.79 2.67 2.62; C 11.02 3.08 1.92; C 10.92 4.57 1.88; C 9.68 4.95 2.41"}}, {"copies": 6, "per_nm²": 3.5, "each_further_copy_eV": {"rev-vdW-DF2": 6.23, "r²SCAN+rVV10": 6.92, "optB88-vdW": 6.24, "signs": "agree"}, "mean_of_all_copies_eV": {"rev-vdW-DF2": 4.94, "r²SCAN+rVV10": 5.47, "optB88-vdW": 4.96}, "in_rev-vdW-DF2": {"copies_by_their_bonds": {"C to 1 Ni; C to 1 Si (×2)": 3, "C to 1 Ni (×2); C to 1 Si (×3)": 3}, "bonds_to_the_slab_Å": {"C–Ni": "2.08 to 2.10", "C–Si": "1.90 to 2.02"}, "to_the_nearest_other_copy_Å": "2.79 to 3.35", "mean_bader_charge_e": -1.6, "work_function_eV": 3.87, "largest_move_of_a_slab_atom_Å": 0.45, "structure_Å": "C 9.72 6.85 2.73; C 8.81 7.45 1.72; C 7.73 6.36 1.54; C 8.63 5.12 1.63; C 9.66 5.49 2.60; C 6.22 3.05 2.73; C 5.32 3.65 1.72; C 4.24 2.56 1.54; C 5.14 1.32 1.63; C 6.16 1.69 2.60; C -2.02 10.64 2.73; C -2.92 11.24 1.72; C -4.00 10.15 1.53; C -3.10 8.91 1.63; C -2.08 9.28 2.60; C 0.97 6.69 1.88; C 1.89 5.50 2.01; C 1.19 4.30 1.77; C -0.29 4.56 1.72; C -0.41 6.09 1.61; C 12.70 2.90 1.88; C 13.63 1.71 2.01; C 12.92 0.50 1.77; C 11.44 0.76 1.72; C 11.32 2.30 1.61; C 4.46 10.48 1.88; C 5.39 9.30 2.01; C 4.68 8.09 1.77; C 3.20 8.35 1.72; C 3.08 9.89 1.61"}}, {"copies": 7, "per_nm²": 4.0, "each_further_copy_eV": {"rev-vdW-DF2": 6.64, "r²SCAN+rVV10": 7.2, "optB88-vdW": 6.43, "signs": "agree"}, "mean_of_all_copies_eV": {"rev-vdW-DF2": 5.19, "r²SCAN+rVV10": 5.72, "optB88-vdW": 5.17}, "in_rev-vdW-DF2": {"copies_by_their_bonds": {"C to 1 Si": 2, "C to 1 Ni; C to 1 Si (×2)": 2, "C to 1 Ni; C to 1 Ni and 1 Si; C to 1 Si": 1, "C to 1 Ni (×2); C to 1 Si (×3)": 1, "C to 1 Ni (×3); C to 1 Si (×2)": 1}, "bonds_to_the_slab_Å": {"C–Ni": "2.07 to 2.29", "C–Si": "1.88 to 2.42"}, "to_the_nearest_other_copy_Å": "2.94 to 3.19", "mean_bader_charge_e": -1.1, "work_function_eV": 3.91, "largest_move_of_a_slab_atom_Å": 0.35, "structure_Å": "C 10.91 2.94 1.98; C 9.73 2.81 2.86; C 9.15 4.03 3.06; C 9.91 5.05 2.38; C 11.02 4.43 1.77; C 6.00 1.63 1.96; C 5.15 0.53 1.90; C 3.71 0.91 1.67; C 3.79 2.46 1.52; C 5.27 2.91 1.73; C 6.05 6.72 4.12; C 7.07 6.56 3.23; C 6.54 5.93 1.99; C 5.08 5.78 2.28; C 4.81 6.28 3.52; C 8.67 10.34 2.62; C 10.02 10.60 2.63; C 10.67 9.67 1.70; C 9.73 8.46 1.65; C 8.39 9.19 1.79; C -1.40 4.05 3.24; C -1.02 3.14 2.14; C 0.43 2.88 2.38; C 0.84 3.62 3.46; C -0.30 4.33 4.00; C 5.46 10.98 2.74; C 4.65 11.39 1.58; C 3.61 10.27 1.51; C 4.50 9.08 1.82; C 5.41 9.61 2.83; C -0.67 8.97 2.03; C 0.75 8.91 1.69; C 1.14 7.45 1.55; C -0.20 6.69 1.53; C -1.25 7.69 1.96"}}, {"copies": 8, "per_nm²": 4.6, "each_further_copy_eV": {"rev-vdW-DF2": 7.16, "r²SCAN+rVV10": 7.95, "optB88-vdW": 6.81, "signs": "agree"}, "mean_of_all_copies_eV": {"rev-vdW-DF2": 5.43, "r²SCAN+rVV10": 6.0, "optB88-vdW": 5.37}, "in_rev-vdW-DF2": {"copies_by_their_bonds": {"C to 1 Si": 5, "C to 1 Ni; C to 1 Si (×2)": 1, "C to 1 Ni; C to 1 Si": 1, "C to 1 Ni (×3); C to 1 Si (×2)": 1}, "bonds_to_the_slab_Å": {"C–Ni": "2.04 to 2.31", "C–Si": "1.90 to 2.05"}, "to_the_nearest_other_copy_Å": "2.81 to 3.18", "mean_bader_charge_e": -0.8, "work_function_eV": 3.9, "largest_move_of_a_slab_atom_Å": 0.3}}, {"copies": 9, "per_nm²": 5.2, "each_further_copy_eV": {"rev-vdW-DF2": 8.84, "r²SCAN+rVV10": 9.67, "optB88-vdW": 8.72, "signs": "agree"}, "mean_of_all_copies_eV": {"rev-vdW-DF2": 5.81, "r²SCAN+rVV10": 6.4, "optB88-vdW": 5.75}, "in_rev-vdW-DF2": {"copies_by_their_bonds": {"C to 1 Si": 4, "C to 1 Ni; C to 1 Si": 2, "C to 1 Ni; C to 1 Si; C to 2 Ni and 1 Si": 2, "C to 1 Si (×2)": 1}, "bonds_to_the_slab_Å": {"C–Ni": "2.13 to 2.23", "C–Si": "1.95 to 2.39"}, "to_the_nearest_other_copy_Å": "2.90 to 3.17", "mean_bader_charge_e": -0.66, "work_function_eV": 3.69, "largest_move_of_a_slab_atom_Å": 0.29}}], "denser_layers": "The search stopped once further copies bound over 3.5 eV more weakly than a lone one on PET-MAD. Beyond 8 in the cell further copies bind over 3.5 eV more weakly than a lone one in rev-vdW-DF2, so those rows are forced packings. A real layer may saturate well before that.", "lower_structures": ["In rev-vdW-DF2, with 8 in the cell, a start in which two copies came within bonding distance ended 1.67 eV a cell lower, so that layer is at best metastable."], "whether_the_methods_agree_on_further_copies": {"margin_eV": 0.05, "on_each_member's_sign": {"agree": 9, "disagree": 0}, "on_each_pair's_order": {"agree": 34, "disagree": 2}}, "run_times": ["a search for a fragment's layers with the learned potential PET-MAD (210 atoms): 5,416 s on 16 vCPUs (AMD EPYC).", "anneals by molecular dynamics, and relaxations with a learned potential, and not DFT, 9 runs (130 to 210 atoms): 102 to 141 s each on one shared H100.", "relaxations with a learned potential, and not DFT, 9 runs (130 to 210 atoms): 2 to 4 s each on one shared H100.", "rev-vdW-DF2 relaxation of a slab in our DFT code, 37 runs (120 to 210 atoms): 128 to 3,296 s each on 16 vCPUs (AMD EPYC, Intel Xeon).", "rev-vdW-DF2 single point on a slab in our DFT code, with a search for lower electronic states, 10 runs (120 to 200 atoms): 95 to 1,775 s each on 16 vCPUs (AMD EPYC, Intel Xeon).", "r²SCAN+rVV10 single point on a slab in our DFT code, with a search for lower electronic states, 9 runs (120 to 200 atoms): 310 to 1,193 s each on 16 vCPUs (AMD EPYC, Intel Xeon).", "optB88-vdW single point on a slab in our DFT code, with a search for lower electronic states, 9 runs (120 to 200 atoms): 93 to 357 s each on 16 vCPUs (AMD EPYC, Intel Xeon).", "RPBE single point on a slab in our DFT code, with a search for lower electronic states, 9 runs (120 to 200 atoms): 63 to 192 s each on 16 vCPUs (AMD EPYC, Intel Xeon).", "rev-vdW-DF2 single point on a slab in our DFT code, with a search for lower electronic states (210 atoms): 274 s on 32 vCPUs (AMD EPYC).", "r²SCAN+rVV10 single point on a slab in our DFT code, with a search for lower electronic states (210 atoms): 228 s on 32 vCPUs (AMD EPYC).", "optB88-vdW single point on a slab in our DFT code, with a search for lower electronic states (210 atoms): 94 s on 32 vCPUs (AMD EPYC).", "RPBE single point on a slab in our DFT code, with a search for lower electronic states (210 atoms): 78 s on 32 vCPUs (Intel Xeon)."]}